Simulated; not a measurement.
{"material": "amorphous Ta₀.₈Sn₀.₂O₂.₄ on monolayer WSe₂", "family": "amorphous insulators on monolayer channels", "design": {"channel": "WSe2", "host": "Ta", "guest": "Sn", "share": 0.2, "nitrogen": 0}, "what": "one periodic stack of amorphous Ta₀.₈Sn₀.₂O₂.₄ and monolayer WSe₂, with two interfaces", "formula": "Sn7Ta28W12H8O88Se24", "method": "A stack is periodic, with one perfect trigonal prismatic sheet of 12 formula units between the two faces of a film of the insulator. The film was melted and quenched alone by the learned potential PET-MAD, with every mass set to 25 u, and four hydrogens on each face, which extra anions balance (two H₂O in an oxide). Restraints kept it within 21 Å, the anions apart, and each hydrogen on an anion near its face. That potential, with D3's dispersion, laid the sheet on the film and set the stack's height. Then r²SCAN+rVV10 relaxed its atoms for up to about eight steps at Γ, and r²SCAN at one other k-point lined up the sheet and the film's middle by the potentials at their atoms. The insulator's edges are medians over 6 cells of the glass alone, which PET-MAD quenched and r²SCAN relaxed. They are from PBE0 with 1/ε∞ of exact exchange, in one snapshot of PET-MAD's zero-point and 300 K vibrations. The sheet is cut from the 2H crystal, as r²SCAN+rVV10 relaxes that. Its edges are the free sheet's in HSE06, each moved as spin–orbit coupling moves r²SCAN's. The code is our DFT code, but for the crystal, the spin–orbit shifts and the glass's ε∞, which are VASP's.", "check_against_measurements": {"summary": "This method failed its check, against 20 barriers for holes by photoemission on MoS₂ and WS₂ of one or more layers. A change of insulator was 1.31 eV off (root mean square), where 0.5 was allowed and predicting no change gives 1.28. The values were 1.0 eV off, and the worst, one each of TiO₂ and ZnO, 2.5 eV. Three changes of channel on silica were 0.95 eV off, against 0.57. Six conduction edges by internal photoemission were from 0.4 eV too low to 1.4 eV too high. These figures are from before hydrogen was tethered to the anions in the melt. The channel's gap, which the barrier for electrons subtracts, is unchecked, as are the density, the permittivity and the bonds.", "properties": {}}, "caveats": ["The barriers rest on the dipoles of the film's faces, which the potential and the assumed amount of hydrogen set, and the standard errors leave that out. The potential feels no long-range field, and nothing keeps a film unpolarised. So a stack's barriers are for the film's middle, between faces whose own can differ by 2 eV. An insulator that is grown on a sheet may meet it quite differently, and its screening of the sheet's gap isn't included.", "A stack has a gap if r²SCAN gives it over 0.3 eV at its one k-point. The others are averaged in, and the mean is unsound if they are the majority.", "By our own rule, a cell is partly crystallised if its cations' strongest Bragg peak is over half a perfect crystal's. Glassy ones have 0.15 to 0.4 of it, and some lie between.", "The hybrid's gaps of these glasses can miss those of real films by about 2 eV either way. Silica's is 9.9 eV against a measured 8.9 (Afanas'ev and Stesmans, 2000).", "The quick quench leaves defects in some films, such as molecules of water, or silicon with under four anions."], "this_stack": {"electron_barrier_ev": 2.177, "hole_barrier_ev": 1.584, "r2scan_gap_at_one_k_point_ev": 0.555}, "mean_of_all_stacks": {"electron_barrier_ev": 0.454, "hole_barrier_ev": 3.307, "percent_with_a_gap": 93.75}, "partly_crystallised": false, "strongest_bragg_peak_of_the_cations": 0.234, "closest_pair_across_without_hydrogen": {"atoms": "Se–Sn", "angstrom": 2.76}, "hydrogens_on_no_anion": 0, "oxygens_with_two_or_more_hydrogens": 4, "quench_ps": 14.7, "structure_from_learned_potential": {"lattice_angstrom": [[11.424, 0.0, 0.0], [-5.712, 9.894, 0.0], [0.0, 0.0, 27.531]], "sites_fractional": [["W", 0.1641, 0.6187, 0.0688], ["Se", 0.8293, 0.2844, 0.0084], ["Se", 0.8292, 0.2855, 0.1286], ["W", 0.3297, 0.9496, 0.0687], ["Se", 0.9977, 0.619, 0.0084], ["Se", 0.9973, 0.6191, 0.1291], ["W", 0.165, 0.1194, 0.0688], ["Se", 0.8316, 0.7864, 0.0083], ["Se", 0.8308, 0.7852, 0.1294], ["W", 0.3308, 0.4517, 0.0688], ["Se", 0.9974, 0.1184, 0.0088], ["Se", 0.9983, 0.1195, 0.1291], ["W", 0.4979, 0.7854, 0.0689], ["Se", 0.1641, 0.4519, 0.0084], ["Se", 0.1639, 0.4518, 0.1291], ["W", 0.4979, 0.2863, 0.0691], ["Se", 0.1637, 0.9519, 0.0084], ["Se", 0.1648, 0.9524, 0.129], ["W", 0.6647, 0.6193, 0.0686], ["Se", 0.3315, 0.2853, 0.0083], ["Se", 0.3321, 0.2857, 0.1295], ["W", 0.8308, 0.9519, 0.0693], ["Se", 0.4975, 0.6188, 0.0084], ["Se", 0.4978, 0.6185, 0.1292], ["W", 0.6632, 0.116, 0.069], ["Se", 0.3313, 0.7848, 0.008], ["Se", 0.331, 0.785, 0.1294], ["W", 0.8303, 0.4534, 0.0687], ["Se", 0.4965, 0.117, 0.0099], ["Se", 0.4966, 0.117, 0.1287], ["W", 0.9974, 0.7854, 0.0688], ["Se", 0.6638, 0.4519, 0.0081], ["Se", 0.6641, 0.453, 0.1291], ["W", 0.9975, 0.2855, 0.0688], ["Se", 0.6648, 0.9513, 0.0085], ["Se", 0.6639, 0.9515, 0.13], ["O", 0.2443, 0.4004, 0.6303], ["Sn", 0.2232, 0.032, 0.3225], ["Ta", 0.9447, 0.4092, 0.5309], ["O", 0.2286, 0.9172, 0.5896], ["O", 0.1845, 0.183, 0.4384], ["Ta", 0.4814, 0.0815, 0.4071], ["O", 0.0071, 0.0095, 0.847], ["O", 0.7915, 0.6151, 0.3368], ["O", 0.9027, 0.192, 0.2361], ["O", 0.2127, 0.9603, 0.496], ["Ta", 0.3939, 0.5589, 0.3886], ["O", 0.0813, 0.5825, 0.5506], ["O", 0.5401, 0.2664, 0.2066], ["O", 0.7965, 0.997, 0.7972], ["O", 0.6426, 0.484, 0.7649], ["O", 0.4734, 0.5381, 0.5865], ["O", 0.4431, 0.9475, 0.8661], ["O", 0.2369, 0.1583, 0.6451], ["O", 0.4651, 0.5907, 0.8061], ["O", 0.2363, 0.2064, 0.3359], ["O", 0.661, 0.4764, 0.5789], ["O", 0.1818, 0.9219, 0.688], ["Ta", 0.4924, 0.8201, 0.485], ["O", 0.6982, 0.2069, 0.2711], ["Ta", 0.095, 0.1943, 0.3775], ["O", 0.9945, 0.5066, 0.4576], ["Ta", 0.616, 0.884, 0.3506], ["O", 0.0576, 0.3212, 0.5538], ["O", 0.9881, 0.7278, 0.5123], ["Ta", 0.3109, 0.042, 0.6369], ["O", 0.9653, 0.2278, 0.4171], ["Ta", 0.2744, 0.1391, 0.4846], ["Ta", 0.8991, 0.8002, 0.3592], ["O", 0.8221, 0.3496, 0.5845], ["O", 0.4269, 0.9764, 0.6679], ["O", 0.8796, 0.3724, 0.7818], ["Sn", 0.5992, 0.0733, 0.9097], ["O", 0.0166, 0.0557, 0.5695], ["O", 0.5481, 0.4301, 0.8596], ["O", 0.2718, 0.2363, 0.5413], ["O", 0.5596, 0.2522, 0.3621], ["O", 0.2398, 0.8773, 0.781], ["O", 0.8893, 0.1947, 0.731], ["O", 0.0821, 0.6249, 0.7335], ["O", 0.026, 0.1903, 0.6521], ["O", 0.3957, 0.4141, 0.6993], ["Ta", 0.8205, 0.168, 0.3116], ["O", 0.7786, 0.0623, 0.3721], ["O", 0.7075, 0.6074, 0.4871], ["Sn", 0.4363, 0.9837, 0.7965], ["O", 0.0007, 0.2073, 0.3176], ["O", 0.6606, 0.9732, 0.5112], ["Sn", 0.8224, 0.9739, 0.5505], ["O", 0.0048, 0.2525, 0.8254], ["Ta", 0.4237, 0.5417, 0.6502], ["O", 0.7657, 0.4604, 0.4117], ["O", 0.1605, 0.1706, 0.7589], ["Ta", 0.0085, 0.4318, 0.7298], ["O", 0.1572, 0.4096, 0.7335], ["O", 0.7275, 0.7317, 0.7617], ["O", 0.2736, 0.0334, 0.8923], ["O", 0.6921, 0.2066, 0.658], ["O", 0.6298, 0.888, 0.426], ["O", 0.8497, 0.3217, 0.347], ["O", 0.7676, 0.7872, 0.5742], ["Ta", 0.642, 0.4471, 0.3602], ["O", 0.4576, 0.8485, 0.7546], ["O", 0.0498, 0.8583, 0.3145], ["Ta", 0.5055, 0.8798, 0.6908], ["Ta", 0.5498, 0.2352, 0.269], ["O", 0.3026, 0.0138, 0.3832], ["O", 0.2654, 0.2586, 0.8659], ["O", 0.35, 0.788, 0.5276], ["Ta", 0.7225, 0.5921, 0.7088], ["Ta", 0.789, 0.0719, 0.4477], ["Ta", 0.8649, 0.5997, 0.4701], ["O", 0.9459, 0.3779, 0.6684], ["O", 0.6262, 0.1091, 0.7738], ["O", 0.2267, 0.4138, 0.3787], ["Sn", 0.8629, 0.3463, 0.4188], ["O", 0.6908, 0.9761, 0.6857], ["Ta", 0.6394, 0.6229, 0.5487], ["Ta", 0.8496, 0.8707, 0.8067], ["O", 0.4438, 0.9443, 0.4524], ["O", 0.1301, 0.0426, 0.2454], ["O", 0.5209, 0.496, 0.3891], ["Ta", 0.134, 0.2343, 0.5852], ["O", 0.4582, 0.695, 0.3419], ["O", 0.7501, 0.1705, 0.8627], ["O", 0.8, 0.4429, 0.5085], ["O", 0.4294, 0.1605, 0.8083], ["O", 0.5485, 0.7027, 0.5154], ["O", 0.6795, 0.168, 0.4282], ["O", 0.5147, 0.9755, 0.3585], ["O", 0.9078, 0.6984, 0.703], ["Ta", 0.6096, 0.5817, 0.8154], ["O", 0.8558, 0.2414, 0.4904], ["O", 0.7399, 0.8107, 0.3549], ["Ta", 0.1152, 0.1827, 0.8229], ["O", 0.4172, 0.7042, 0.6628], ["Sn", 0.1937, 0.2758, 0.6963], ["O", 0.4423, 0.1936, 0.4584], ["O", 0.884, 0.0027, 0.4806], ["Ta", 0.429, 0.2431, 0.8645], ["O", 0.9985, 0.0049, 0.376], ["O", 0.7996, 0.0822, 0.6009], ["Sn", 0.1755, 0.7854, 0.5329], ["Ta", 0.8316, 0.166, 0.6624], ["Ta", 0.0924, 0.7996, 0.7369], ["O", 0.4802, 0.1917, 0.6108], ["O", 0.702, 0.4415, 0.6722], ["O", 0.377, 0.0791, 0.2785], ["O", 0.5923, 0.4093, 0.2928], ["O", 0.9299, 0.7406, 0.4171], ["O", 0.6937, 0.9741, 0.2919], ["O", 0.992, 0.8529, 0.7775], ["O", 0.5292, 0.2109, 0.9097], ["Ta", 0.6661, 0.3344, 0.6163], ["O", 0.3882, 0.6542, 0.4412], ["O", 0.0202, 0.7767, 0.8974], ["Ta", 0.8026, 0.1799, 0.7969], ["O", 0.7511, 0.7391, 0.8547], ["O", 0.6174, 0.6346, 0.6687], ["H", 0.8772, 0.2342, 0.2109], ["H", 0.9994, 0.2301, 0.2376], ["H", 0.0584, 0.9491, 0.2486], ["H", 0.1957, 0.0424, 0.2232], ["H", 0.178, 0.976, 0.8849], ["H", 0.3186, 0.9789, 0.8868], ["H", 0.0361, 0.7246, 0.8736], ["H", 0.9299, 0.7593, 0.8906]]}, "structure_after_r2scan": {"lattice_angstrom": [[11.424, 0.0, 0.0], [-5.712, 9.894, 0.0], [0.0, 0.0, 27.531]], "sites_fractional": [["W", 0.1806, 0.5962, 0.0598], ["Se", 0.8473, 0.264, 0.9997], ["Se", 0.8483, 0.265, 0.1206], ["W", 0.346, 0.9263, 0.0596], ["Se", 0.0138, 0.5967, 0.9991], ["Se", 0.0138, 0.5969, 0.1205], ["W", 0.1817, 0.0972, 0.0592], ["Se", 0.8479, 0.7638, 0.9989], ["Se", 0.8472, 0.7635, 0.1202], ["W", 0.3475, 0.4294, 0.0593], ["Se", 0.0147, 0.0973, 0.9986], ["Se", 0.0149, 0.0968, 0.1202], ["W", 0.5142, 0.7637, 0.0596], ["Se", 0.1805, 0.4298, 0.9988], ["Se", 0.1815, 0.4296, 0.1202], ["W", 0.516, 0.2661, 0.0594], ["Se", 0.1795, 0.9284, 0.9993], ["Se", 0.1814, 0.9303, 0.1203], ["W", 0.6811, 0.5964, 0.0594], ["Se", 0.3482, 0.2637, 0.9985], ["Se", 0.3492, 0.2639, 0.1202], ["W", 0.8478, 0.9305, 0.0596], ["Se", 0.5145, 0.5971, 0.9987], ["Se", 0.514, 0.5963, 0.12], ["W", 0.6829, 0.0957, 0.0609], ["Se", 0.3466, 0.7613, 0.9986], ["Se", 0.3474, 0.7624, 0.1208], ["W", 0.8464, 0.4309, 0.0598], ["Se", 0.517, 0.0931, 0.0016], ["Se", 0.5135, 0.0967, 0.1202], ["W", 0.0139, 0.7636, 0.0598], ["Se", 0.6819, 0.4315, 0.9983], ["Se", 0.6795, 0.4302, 0.1208], ["W", 0.0146, 0.2637, 0.0596], ["Se", 0.6805, 0.9312, 0.999], ["Se", 0.6813, 0.9288, 0.1211], ["O", 0.2372, 0.4025, 0.6342], ["Sn", 0.2207, 0.0374, 0.3237], ["Ta", 0.937, 0.416, 0.5332], ["O", 0.2243, 0.9196, 0.5935], ["O", 0.1799, 0.1904, 0.4398], ["Ta", 0.4766, 0.0926, 0.4089], ["O", 0.013, 0.0132, 0.8534], ["O", 0.7897, 0.6231, 0.3374], ["O", 0.9013, 0.2006, 0.2372], ["O", 0.2075, 0.969, 0.4994], ["Ta", 0.3906, 0.566, 0.3894], ["O", 0.0741, 0.5899, 0.5528], ["O", 0.5294, 0.2585, 0.2041], ["O", 0.8179, 0.0139, 0.8007], ["O", 0.6372, 0.4934, 0.7658], ["O", 0.4652, 0.5438, 0.5902], ["O", 0.4319, 0.9454, 0.8708], ["O", 0.2284, 0.1585, 0.6493], ["O", 0.4594, 0.601, 0.8084], ["O", 0.2269, 0.2083, 0.3361], ["O", 0.6507, 0.4804, 0.5828], ["O", 0.1815, 0.9256, 0.6932], ["Ta", 0.4864, 0.8287, 0.4856], ["O", 0.698, 0.216, 0.2707], ["Ta", 0.0912, 0.2024, 0.3789], ["O", 0.9855, 0.5127, 0.4598], ["Ta", 0.6097, 0.8926, 0.3523], ["O", 0.0506, 0.3283, 0.5579], ["O", 0.9831, 0.7353, 0.5125], ["Ta", 0.3066, 0.0461, 0.6404], ["O", 0.9611, 0.2378, 0.4187], ["Ta", 0.2687, 0.1474, 0.4869], ["Ta", 0.8933, 0.8095, 0.361], ["O", 0.8135, 0.3502, 0.5877], ["O", 0.4253, 0.9845, 0.6724], ["O", 0.8773, 0.3781, 0.7919], ["Sn", 0.5883, 0.0856, 0.9062], ["O", 0.0055, 0.0617, 0.5728], ["O", 0.5445, 0.4362, 0.8584], ["O", 0.2627, 0.2431, 0.5439], ["O", 0.5552, 0.2599, 0.3654], ["O", 0.2341, 0.8746, 0.7869], ["O", 0.8765, 0.2056, 0.7372], ["O", 0.0721, 0.6236, 0.7383], ["O", 0.0164, 0.1934, 0.6565], ["O", 0.387, 0.4159, 0.7034], ["Ta", 0.8164, 0.1754, 0.3129], ["O", 0.7746, 0.0697, 0.3737], ["O", 0.6978, 0.6116, 0.4903], ["Sn", 0.4276, 0.9843, 0.7995], ["O", 0.9974, 0.2187, 0.3195], ["O", 0.6536, 0.9799, 0.5138], ["Sn", 0.8133, 0.9817, 0.5525], ["O", 0.0027, 0.2625, 0.8339], ["Ta", 0.4172, 0.5454, 0.6539], ["O", 0.7603, 0.4683, 0.4139], ["O", 0.1434, 0.1674, 0.761], ["Ta", 0.9986, 0.4294, 0.735], ["O", 0.1477, 0.4085, 0.7383], ["O", 0.7294, 0.7436, 0.7652], ["O", 0.2643, 0.0462, 0.8921], ["O", 0.6856, 0.2143, 0.6629], ["O", 0.6251, 0.8962, 0.4277], ["O", 0.8408, 0.3282, 0.3489], ["O", 0.7603, 0.7959, 0.5769], ["Ta", 0.6403, 0.4551, 0.3598], ["O", 0.4603, 0.8595, 0.7581], ["O", 0.0459, 0.8669, 0.317], ["Ta", 0.5025, 0.8854, 0.6935], ["Ta", 0.5466, 0.2386, 0.2669], ["O", 0.2967, 0.0207, 0.3855], ["O", 0.2634, 0.2698, 0.8639], ["O", 0.3404, 0.7923, 0.5275], ["Ta", 0.7218, 0.6001, 0.7103], ["Ta", 0.7863, 0.0814, 0.4486], ["Ta", 0.8551, 0.6055, 0.4719], ["O", 0.9421, 0.3826, 0.6726], ["O", 0.6258, 0.1132, 0.7918], ["O", 0.2238, 0.4195, 0.3798], ["Sn", 0.8566, 0.3531, 0.4204], ["O", 0.6882, 0.984, 0.6898], ["Ta", 0.6307, 0.6318, 0.5513], ["Ta", 0.8534, 0.8745, 0.8118], ["O", 0.4403, 0.9538, 0.4545], ["O", 0.1391, 0.045, 0.2425], ["O", 0.5192, 0.5043, 0.3876], ["Ta", 0.1264, 0.2404, 0.588], ["O", 0.4523, 0.7044, 0.3435], ["O", 0.7638, 0.1608, 0.8776], ["O", 0.7955, 0.4544, 0.5136], ["O", 0.4207, 0.1634, 0.807], ["O", 0.5426, 0.7119, 0.5193], ["O", 0.6753, 0.1754, 0.4314], ["O", 0.5114, 0.9867, 0.3608], ["O", 0.9081, 0.712, 0.7058], ["Ta", 0.6051, 0.5932, 0.8162], ["O", 0.8537, 0.2503, 0.493], ["O", 0.7334, 0.8176, 0.3558], ["Ta", 0.1055, 0.1842, 0.8255], ["O", 0.412, 0.7089, 0.6666], ["Sn", 0.1867, 0.2774, 0.6989], ["O", 0.4368, 0.2012, 0.4615], ["O", 0.8765, 0.009, 0.4829], ["Ta", 0.423, 0.2512, 0.8622], ["O", 0.9897, 0.0127, 0.3781], ["O", 0.789, 0.0887, 0.6036], ["Sn", 0.1686, 0.7928, 0.5349], ["Ta", 0.8229, 0.1719, 0.6647], ["Ta", 0.0877, 0.7991, 0.7405], ["O", 0.4738, 0.1957, 0.6142], ["O", 0.7074, 0.4534, 0.6744], ["O", 0.3761, 0.0837, 0.281], ["O", 0.5914, 0.4117, 0.2922], ["O", 0.9174, 0.7485, 0.4195], ["O", 0.6884, 0.9828, 0.2936], ["O", 0.99, 0.8455, 0.7855], ["O", 0.5291, 0.2221, 0.9071], ["Ta", 0.6604, 0.3418, 0.6182], ["O", 0.3894, 0.66, 0.4433], ["O", 0.0176, 0.7688, 0.8977], ["Ta", 0.8103, 0.1895, 0.8045], ["O", 0.7435, 0.744, 0.8585], ["O", 0.6116, 0.6399, 0.6724], ["H", 0.873, 0.2471, 0.2148], ["H", 0.9988, 0.2464, 0.2399], ["H", 0.0674, 0.9513, 0.2428], ["H", 0.2128, 0.0479, 0.2241], ["H", 0.1685, 0.9989, 0.883], ["H", 0.296, 0.9808, 0.8895], ["H", 0.036, 0.7234, 0.8718], ["H", 0.9232, 0.7414, 0.8939]]}, "definitions": "The barrier for holes is the channel's valence edge less the insulator's, and that for electrons is the insulator's conduction edge less the channel's. By our own rule, the glass's valence edge passes over one filled level for every 20 anions, which in oxides usually puts it 0.2 to 0.7 eV under the highest, and with nitrogen can put it further. Its conduction edge passes over up to as many empty levels that are spread over fewer than ten atoms.", "run_times": ["r²SCAN and HSE06 on the channel in our DFT code, 2 runs (3 to 12 atoms): 24 to 45 s each on 16 vCPUs (AMD EPYC, Intel Xeon).", "melt, quench and vibrations of the glass with PET-MAD, 6 runs (102 atoms): 1,442 to 3,278 s each on 4 vCPUs (AMD EPYC, Intel Xeon).", "r²SCAN relaxation of the glass in our DFT code, 6 runs (102 atoms): 139 to 567 s each on 16 vCPUs (AMD EPYC).", "levels of the glass in our DFT code, once with HSE06 and twice with dielectric-dependent PBE0, 6 runs (102 atoms): 255 to 603 s each on 16 vCPUs (AMD EPYC).", "melt and quench of the film with PET-MAD, 16 runs (131 atoms): 1,231 to 3,398 s each on 4 vCPUs (AMD EPYC, Intel Xeon).", "relaxation of the sheet on the film with PET-MAD and D3, 16 runs (167 atoms): 422 to 732 s each on 4 vCPUs (AMD EPYC).", "r²SCAN+rVV10 relaxation of the stack in our DFT code, 16 runs (167 atoms): 86 to 180 s each on 16 vCPUs (AMD EPYC, Intel Xeon)."]}